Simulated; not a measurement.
{"formula": "Mn3S4", "space_group": "P-1", "property": "magnetic ordering temperature, exchange couplings and magnons", "method": {"name": "r²SCAN linear response, with a classical Monte Carlo", "program": "The DFT code and UppASD 6.0.2"}, "notes": ["These values belong to the calculated collinear order, which may well not be the real one, and another order would have others.", "The spins are turned slightly, with all the electrons free to relax, and the energy is mapped on E = −Σ J e·e over pairs of unit vectors, so a positive J favours parallel spins.", "The model leaves out anisotropy, which can hold a collinear order against a small gain.", "The Curie–Weiss temperature is much rougher than an ordering temperature, and can have the wrong sign where couplings compete.", "A coupling's neighbours are the number of such pairs that an atom of its first site has, on average.", "An element's sites are numbered as they come in the structure.", "The remaining notes are on the crystal's structure and ground state.", "r²SCAN can choose the wrong magnetic order, or give one to a crystal that really has none."], "caution": "Some of these results are doubtful; see the notes after them.", "values": {"neel_temperature_K": null, "mean_field_temperature_K": null, "curie_weiss_temperature_K": -493, "model_keeps_the_order": false, "magnon_bandwidth_meV": null, "mean_spins_with_what_they_induce_μB": {"Mn1": 4.62, "Mn2": 3.94}, "chief_couplings": [{"pair": "Mn1–Mn2", "distance_Å": 3.15, "neighbours": 2, "spins": "opposed", "J_meV": -26.4}, {"pair": "Mn1–Mn2", "distance_Å": 4.31, "neighbours": 2, "spins": "opposed", "J_meV": -7.8}, {"pair": "Mn1–Mn2", "distance_Å": 4.31, "neighbours": 2, "spins": "parallel", "J_meV": -3.9}, {"pair": "Mn1–Mn2", "distance_Å": 4.67, "neighbours": 2, "spins": "opposed", "J_meV": -15.6}, {"pair": "Mn2–Mn2", "distance_Å": 3.28, "neighbours": 1, "spins": "parallel", "J_meV": -38.1}, {"pair": "Mn2–Mn2", "distance_Å": 3.36, "neighbours": 1, "spins": "opposed", "J_meV": -15.5}, {"pair": "Mn2–Mn2", "distance_Å": 3.51, "neighbours": 1, "spins": "parallel", "J_meV": -3.2}, {"pair": "Mn2–Mn2", "distance_Å": 3.69, "neighbours": 2, "spins": "opposed", "J_meV": -5.3}, {"pair": "Mn2–Mn2", "distance_Å": 4.2, "neighbours": 1, "spins": "opposed", "J_meV": -8.2}, {"pair": "Mn1–Mn1", "distance_Å": 3.69, "neighbours": 2, "spins": "opposed", "J_meV": -2.1}]}, "structure": {"cell": {"a": 3.691, "b": 6.065, "c": 6.495, "alpha": 64.99, "beta": 76.34, "gamma": 83.9}, "sites": [["Mn", "1a", 0, 0, 0], ["Mn", "2i", 0.3117, 0.2893, 0.4636], ["S", "2i", 0.1131, 0.4489, 0.7448], ["S", "2i", 0.3915, 0.0335, 0.2641]], "relaxed_in": "r²SCAN", "starting_structure": "a calculated one from the Alexandria database"}, "ground_state": {"method": "r²SCAN", "program": "dft", "energy_above_hull_meV_per_atom": 21, "magnetic_order": "antiferromagnetic"}, "notes_on_the_results": {"notes": ["In this calculation it is an insulator, with a gap of 0.19 eV. That is judged on a k-mesh, between whose points so narrow a gap may close.", "All of one atom's couplings add up to: Mn1 +97.0, Mn2 +38.1 meV. In such a sum each counts as positive where it favours this order. The model fades them out between 7 and 14 Å, and each sum is of the faded ones, though the chief couplings are given whole. In the model, parallel spins lie 93 meV per spin above this order, with the structure held.", "Cooled in UppASD, the model ends in a spiral or canted state, 3.8 meV per spin below this order. That gain is 11.5% of the cooled state's energy. In that state the Mn2–Mn2 pairs at 3.28 Å that are parallel in this order have a mean cosine of −0.31, and the Mn1–Mn2 pairs at 4.67 Å that are opposed in this order have a mean cosine of −0.37.", "In a classical Monte Carlo (UppASD) the cooled state orders at 101 K, against 258 K in mean field. Since that state isn't the collinear order that was calculated, neither of its temperatures is given as a value. Couplings from small turns may not hold so far from the calculated order, so they suggest only that turning some spins would lower it.", "The response is on a k-mesh of 120 points, with a smearing of 0.05 eV. The DFT code warned that this smearing is too wide for a gap on that mesh, so the couplings may be far from those at 0 K.", "With the same couplings, quantum spins that all had one S would have mean-field and Curie–Weiss temperatures (S + 1)/S times as large as these classical ones. But the model's moments differ in size, and if the real spins do too, no such factor holds.", "For Cr, Mn, Fe and Ni, r²SCAN's couplings are usually too strong (judging by Alaei et al., arXiv:2504.15764). Classical spins order too low, which partly hides that in the temperature.", "The remaining notes are on the crystal's structure and ground state.", "The crystal's relaxation began in space group C2/m with 7 atoms in the primitive cell, and didn't keep that symmetry.", "Against the structure on which the magnetic orders were first compared, the lowest one's relaxation strains the crystal by up to 8.9% and shifts atoms by up to 0.16 Å.", "Calculated moments can open a gap as narrow as this crystal's in one that is really a metal, as r²SCAN's do in TaSe₂, though a real gap may also be wider."]}, "run_times": {"this_property": ["r²SCAN single point (14 atoms, 64 k-points, spin-polarised, light settings): 7 s on 16 vCPUs (AMD EPYC).", "r²SCAN single point with exchange couplings (14 atoms, 120 k-points, spin-polarised): 7.7 min on 16 vCPUs (Intel Xeon).", "UppASD, classical Heisenberg Monte Carlo temperature scan with the model's ground state (6 spins and 808 couplings per cell, supercells of some thousands of spins): 3.8 min on 2 vCPUs (AMD EPYC).", "Together these used 2.2 vCPU-hours."]}}